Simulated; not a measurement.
{"formula": "Ra2CrTaO6", "space_group": "Fm-3m", "property": "electric field gradients and quadrupole couplings", "method": {"name": "r²SCAN+U (U = 1 eV on Cr)", "program": "dft", "known_error": "In our tests on 74 crystals, none a known magnet or with a U, 83 quadrupole couplings lay typically 10% from the measured ones, but small ones can be far off, and in four salts with nearly degenerate d orbitals Fe's Mössbauer splittings were mostly 1.6 to 3 times too large."}, "notes": ["The gradients are for atoms at rest. Vzz is the tensor's principal value of largest size. A coupling is the size of eQVzz/h, for the isotope's tabulated quadrupole moment Q (Stone, IAEA, INDC(NDS)-0833, 2021).", "Spin–orbit coupling is left out, which can move the gradients at and beside Ta. In our tests it moved some heavy elements' by next to nothing, and Bi's in Bi₂Se₃ by over half.", "We haven't compared a gradient at Ra with measurement, so the known error doesn't cover it.", "The gradients are those of the magnetic state, whose order, uneven filling of the orbitals or slight distortion can give a site a gradient or an asymmetry that the structure's symmetry forbids. Where it makes a site's atoms differ, the largest is given. An NQR line leaves out the hyperfine field of that order, which would split it.", "The remaining notes are on the crystal's structure and ground state.", "Nearly all the compounds of Ra from which the hull is built are copies of like elements' compounds, so a missing competing phase is likelier than usual.", "In our tests on oxides, the gap in r²SCAN with a U missed measured ones by 0.5 eV on average, and was about as often too wide as too narrow.", "r²SCAN+U can choose the wrong magnetic order, or give one to a crystal that really has none."], "caution": "The crystal's structure or ground state is in some doubt; see the notes after the results.", "structure": {"cell": {"a": 8.171}, "sites": [["Ra", "8c", 0.25, 0.25, 0.25], ["Cr", "4a", 0, 0, 0], ["Ta", "4b", 0.5, 0.5, 0.5], ["O", "24e", 0.2533, 0, 0]], "relaxed_in": "r²SCAN+U (U = 1 eV on Cr)", "starting_structure": "a guess, made by putting other elements into a known structure and scaling its cell"}, "values": {"sites": {"Ra": {"Vzz_1e21_V_per_m2": -0.022, "asymmetry": 0.0}, "Cr": {"Vzz_1e21_V_per_m2": 0.019, "asymmetry": 0.0, "isotope": "53Cr", "quadrupole_coupling_size_MHz": 0.068, "highest_NQR_line_MHz": 0.034}, "Ta": {"Vzz_1e21_V_per_m2": -0.046, "asymmetry": 0.0, "isotope": "181Ta", "quadrupole_coupling_size_MHz": 3.51, "highest_NQR_line_MHz": 0.751}, "O": {"Vzz_1e21_V_per_m2": 5.25, "asymmetry": 0.01, "Vzz_axis": "along ⟨100⟩ (along its bonds to Cr and Ta)", "isotope": "17O", "quadrupole_coupling_size_MHz": 3.25, "highest_NQR_line_MHz": 0.974}}}, "ground_state": {"method": "r²SCAN+U", "program": "dft", "energy_above_hull_meV_per_atom": 28, "magnetic_order": "antiferromagnetic"}, "notes_on_the_results": {"notes": ["Among the atoms of O, Vzz lies along 3 different directions.", "By Löwdin's projections, O's p orbital along the axis of Vzz holds 1.59 electrons, and the two across it 1.70 each on average. These counts move charge from anions to cations, so they compare only between sites with like neighbours, and to about 0.03 electron. In our tests an imbalance of under 0.2 electron followed the gradient poorly.", "The remaining notes are on the crystal's structure and ground state.", "The crystal lies 28 meV per atom above another structure of this formula, one built by analogy with a form of Ba₂CrTaO₆, in space group P6_3/mmc.", "In rougher runs, whose k-points may differ, another magnetic order lies only 0.8 meV per Cr above the one that is given, and has a gap in r²SCAN+U that is about 0.4 eV wider."]}, "run_times": {"this_property": ["r²SCAN+U single point with electric field gradients (20 atoms, 216 k-points, spin-polarised): 36 s on 16 vCPUs (Intel Xeon).", "r²SCAN+U single point (20 atoms, 216 k-points, spin-polarised): 29 s on 16 vCPUs (AMD EPYC).", "Together these used 17 vCPU-minutes."]}}